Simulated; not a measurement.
{"formula": "CuInO2", "space_group": "P6_3/mmc", "property": "phonon spectrum", "method": {"name": "harmonic phonons by finite displacements in r²SCAN", "program": "The DFT code for the forces and phonopy 4.13 for the interpolation, with our own scripts for the force constants and sums", "known_error": "In our tests of r²SCAN on insulators without moments, the highest optical frequency at Γ, without any longitudinal shift, was typically 1.3% from the measured one (91 crystals) and the entropy at 298 K 1.2% (62), with nine in ten within about 6 and 4%, but one soft polar mode was 30% too low."}, "notes": ["The force constants are from frozen waves at 4 distinct wavevectors, on a superlattice that is at least 6 Å across.", "The LO–TO splitting is from Born charges and ε∞ found by perturbation theory with r²SCAN.", "On a superlattice under 10 Å across the displacements may be off by 5% or more, since it has few of the long waves on which they rest.", "The sums over the modes are given whether or not the crystal survives to each temperature, and leave out anharmonicity and thermal expansion.", "An instability between the calculated wavevectors could be missed, as could a weak one to a uniform strain.", "The Debye temperature is that of a Debye spectrum with the same mean frequency, and can lie far from the usual one, which rests on the sound waves.", "The dispersion's lines are in the reciprocal axes of the conventional cell, and run from Γ up to the wave that doubles the primitive cell. A point with * is interpolated, which is least sure for the lowest branches, and can make a real mode imaginary. At ζ = 0 the longitudinal modes have their shift for that direction. On a superlattice under 10 Å across, a low mode with * can be off by half or more, as one was in our test of HfVGe.", "The remaining notes are on the crystal's structure and ground state.", "r²SCAN binds monovalent Cu in oxides too weakly against divalent Cu and the metal, by about 0.1 eV for each Cu atom in our test against measurement. So it makes Cu₂O unstable against CuO and Cu, though the real one is stable.", "r²SCAN puts Cu's and Ag's filled d levels too high, so such a compound's gap is typically 0.8 to 1.5 eV too narrow, and can close."], "values": {"has_imaginary_modes": false, "highest_frequency_cm-1": 723, "optical_frequencies_at_gamma_cm-1": [38, 38, 106, 106, 128, 128, 174, 226, 271, 346, 346, 353, 353, 376, 376, 379, 379, 616, 664, 671, 723], "frequencies_at_zone_boundary_cm-1": {"A": [24, 24, 24, 24, 104, 104, 118, 118, 118, 118, 267, 267, 349, 349, 349, 349, 378, 378, 378, 378, 667, 667, 719, 719], "M": [55, 80, 91, 93, 95, 119, 130, 142, 181, 200, 262, 288, 319, 358, 410, 420, 430, 440, 461, 472, 592, 618, 632, 659], "L": [63, 63, 94, 94, 110, 110, 135, 135, 190, 190, 276, 276, 337, 337, 422, 422, 427, 427, 470, 470, 601, 601, 650, 650]}, "dispersion_cm-1": {"(ζ, 0, 0)": {"ζ = 0": [0, 0, 0, 38, 38, 106, 106, 128, 130, 174, 226, 271, 346, 346, 353, 353, 376, 376, 379, 486, 616, 664, 671, 723], "ζ = 1/8*": [16, 40, 60, 73, 95, 101, 105, 128, 140, 168, 228, 262, 334, 355, 366, 369, 389, 394, 394, 486, 616, 636, 663, 711], "ζ = 1/4*": [50, 71, 85, 92, 95, 102, 132, 150, 155, 192, 237, 244, 325, 360, 385, 389, 411, 413, 439, 483, 603, 620, 644, 688], "ζ = 3/8*": [66, 80, 85, 87, 98, 121, 129, 138, 177, 212, 243, 272, 320, 358, 404, 410, 425, 433, 457, 476, 592, 626, 627, 668], "ζ = 1/2": [55, 80, 91, 93, 95, 119, 130, 142, 181, 200, 262, 288, 319, 358, 410, 420, 430, 440, 461, 472, 592, 618, 632, 659]}, "(ζ, ζ, 0)": {"ζ = 0": [0, 0, 0, 38, 38, 106, 106, 128, 130, 174, 226, 271, 346, 346, 353, 353, 376, 376, 379, 486, 616, 664, 671, 723], "ζ = 1/6*": [57, 78, 85, 89, 103, 119, 136, 148, 161, 202, 230, 246, 345, 361, 376, 392, 414, 429, 443, 482, 597, 621, 638, 681], "ζ = 1/4*": [51, 77, 85, 90, 98, 120, 162, 174, 179, 214, 235, 261, 359, 386, 389, 409, 424, 437, 453, 473, 593, 617, 631, 659], "ζ = 1/3*": [28, 77, 88, 88, 93, 115, 173, 173, 220, 220, 242, 242, 373, 402, 408, 408, 424, 424, 452, 468, 602, 602, 644, 644], "ζ = 1/2": [55, 80, 91, 93, 95, 119, 130, 142, 181, 200, 262, 288, 319, 358, 410, 420, 430, 440, 461, 472, 592, 618, 632, 659]}, "(0, 0, ζ)": {"ζ = 0": [0, 0, 0, 38, 38, 106, 106, 128, 128, 174, 226, 288, 346, 346, 353, 353, 376, 376, 379, 379, 664, 671, 715, 723], "ζ = 1/8*": [6, 6, 27, 37, 37, 107, 107, 127, 127, 166, 232, 287, 346, 346, 352, 352, 376, 376, 379, 379, 664, 671, 715, 723], "ζ = 1/4*": [12, 12, 34, 34, 53, 110, 110, 125, 125, 149, 243, 283, 347, 347, 352, 352, 377, 377, 379, 379, 664, 670, 716, 722], "ζ = 3/8*": [18, 18, 29, 29, 79, 114, 114, 122, 122, 127, 256, 276, 348, 348, 351, 351, 377, 377, 378, 378, 665, 668, 718, 721], "ζ = 1/2": [24, 24, 24, 24, 104, 104, 118, 118, 118, 118, 267, 267, 349, 349, 349, 349, 378, 378, 378, 378, 667, 667, 719, 719]}}, "density_of_states": {"bin_width_cm-1": 40, "percent_of_modes": [1, 9, 15, 8, 6, 4, 7, 0, 6, 8, 12, 7, 0, 0, 3, 6, 6, 1, 0]}, "mean_frequency_cm-1": 311, "mean_frequency_by_element_cm-1": {"Cu": 160, "In": 172, "O": 455}, "debye_temperature_of_the_mean_frequency_K": 596, "widest_gap_cm-1": 106, "branch_groups": [{"branches": 12, "range_cm-1": [0, 288], "kinetic_energy_percent": {"In": 46, "Cu": 46}}, {"branches": 8, "range_cm-1": [319, 486], "kinetic_energy_percent": {"O": 93}}, {"branches": 4, "range_cm-1": [592, 723], "kinetic_energy_percent": {"O": 90}}], "zero_point_energy_meV_per_atom": 57.8, "vibrational_free_energy_meV_per_atom": {"50 K": 57, "100 K": 55, "200 K": 42, "298 K": 21, "600 K": -80, "1000 K": -271}, "vibrational_entropy_J_per_K_mol_atoms": {"50 K": 2.6, "100 K": 7.6, "200 K": 16.7, "298 K": 24.0, "600 K": 39.4, "1000 K": 51.7}, "isochoric_heat_capacity_J_per_K_mol_atoms": {"50 K": 4.9, "100 K": 9.8, "200 K": 16.5, "298 K": 20.0, "600 K": 23.5, "1000 K": 24.4}, "isochoric_specific_heat_at_298_K_J_per_g_K": 0.381, "mean_on_site_force_constant_N_per_m": {"Cu": 173, "In": 264, "O": 214}, "rms_displacement_along_one_axis_at_298_K_Å": {"Cu": 0.114, "In": 0.079, "O": 0.084}, "rms_displacement_along_one_axis_at_0_K_Å": {"Cu": 0.05, "In": 0.034, "O": 0.053}, "rms_displacement_by_axis_at_298_K_Å": {"Cu": {"c": 0.074, "perpendicular to c": 0.129}, "In": {"c": 0.099, "perpendicular to c": 0.066}, "O": {"c": 0.078, "perpendicular to c": 0.087}}}, "measured": ["Measured on InCuO2 (3-layer polytype, R-3m): highest zone-centre phonon 678 cm⁻¹ (powder, Raman)."], "structure": {"cell": {"a": 3.307, "c": 11.545}, "sites": [["Cu", "2c", "1/3", "2/3", 0.25], ["In", "2a", 0, 0, 0], ["O", "4f", "1/3", "2/3", 0.0916]], "relaxed_in": "r²SCAN", "starting_structure": "a calculated one from the Open Quantum Materials Database"}, "ground_state": {"method": "r²SCAN", "program": "dft", "energy_above_hull_meV_per_atom": 21, "magnetic_order": "none"}, "notes_on_the_results": {"notes": ["The optical frequencies at Γ are without the shift of the longitudinal modes, which takes none above the highest.", "The zone's boundary is listed only where a wave doubles the cell. The softest mode there has 64% of its kinetic energy on In, 19% on Cu and 17% on O, and moves the atoms mostly perpendicular to c."]}, "run_times": {"this_property": ["r²SCAN single point (8 atoms, 768 k-points): 12 s on 4 vCPUs (AMD EPYC).", "r²SCAN single point, 17 runs: from 17 s (8 atoms, 768 k-points) to 39 s (16 atoms, 384 k-points) on 16 vCPUs (AMD EPYC), summing to 8.7 min.", "r²SCAN DFPT permittivity and Born charges with their ground state (8 atoms, 300 k-points, further k-points of its own for the field's response): 20 s on 16 vCPUs (AMD EPYC).", "phonopy, phonon spectrum and thermal properties from given force constants (8 atoms): 2 s on 4 vCPUs (AMD EPYC).", "phonopy, phonon density of states from given force constants (8 atoms): 2 s on 4 vCPUs (AMD EPYC).", "phonopy, phonon dispersion from given force constants (8 atoms): 1 s on 4 vCPUs (AMD EPYC).", "Together these used 2.4 vCPU-hours."]}}